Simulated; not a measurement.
{"formula": "Y6Au5Zn", "space_group": "Cmmm", "property": "relaxed structure and formation energy", "method": {"name": "r²SCAN", "program": "our DFT code", "known_error": "On alloys and other crystals with few anions or none in our tests, it missed measured formation enthalpies by 0.05 eV per atom and volumes by 1.5% on average. Its competing phases and elements may have used any of our builds. Put on one zero, their energies agreed within 0.13 meV per atom in nine of ten, but about one magnetic run in fifty ended in another state."}, "notes": ["A learned potential took the relaxation's first steps, and DFT finished it. No distortion of lower symmetry was looked for, except any that an order of spins or orbitals brings, so the crystal may be unstable against one.", "The values with spin–orbit coupling rest on a further run, with no atom moved. All the others leave it out. In our tests on six compounds, our DFT code and VASP differed by 0.01 eV per atom on average in the coupling's effect on the formation energy.", "The hull is built from a list of measured and predicted phases of these elements, in the same method. Most of those were relaxed by a learned potential and then loosely by DFT, which in a few left the potential's cell as it was.", "In our tests the cohesive energies of 22 transition metals missed by 0.4 eV per atom on average, and a compound carries its elements' errors in proportion.", "The states at the Fermi level are averaged over about 0.1 eV.", "A label such as Y1 counts that element's sites, in the structure's order.", "The formation energy is relative to hcp Y (ferromagnetic in r²SCAN, unlike the real metal; the moments lower that metal by about 40 meV per Y atom), fcc Au and hcp Zn.", "Our list of phases has no other structure of this formula, so none was compared."], "structure": {"cell": {"a": 5.053, "b": 15.28, "c": 7.149}, "sites": [["Y", "4k", 0, 0, 0.2457], ["Y", "8n", 0, 0.3324, 0.2512], ["Au", "2b", 0.5, 0, 0], ["Au", "4i", 0, 0.1703, 0], ["Au", "4j", 0, 0.1541, 0.5], ["Zn", "2c", 0.5, 0, 0.5]], "relaxed_in": "r²SCAN", "before_relaxation": {"source": "a calculated one from the Alexandria database", "space_group": "Cmmm", "cell": {"a": 5.109, "b": 15.393, "c": 7.152}, "sites": [["Y", "4k", 0, 0, 0.2465], ["Y", "8n", 0, 0.3325, 0.2511], ["Au", "2b", 0.5, 0, 0], ["Au", "4i", 0, 0.1689, 0], ["Au", "4j", 0, 0.1565, 0.5], ["Zn", "2c", 0.5, 0, 0.5]]}}, "values": {"formation_energy_eV_per_atom": -0.833, "energy_above_hull_meV_per_atom": 30, "cohesive_energy_eV_per_atom": 4.44, "band_gap_eV": 0.0, "states_at_fermi_level_per_eV_per_atom": 0.51, "unenhanced_sommerfeld_coefficient_mJ_per_K2_per_mol_of_atoms": 1.21, "density_g_per_cm3": 9.53, "volume_Å3_per_atom": 23.0, "magnetic_order": "none", "formation_energy_with_spin_orbit_eV_per_atom": -0.859, "band_gap_with_spin_orbit_eV": 0.0, "states_at_fermi_level_with_spin_orbit_per_eV_per_atom": 0.51, "dimensions_of_bonding": 3, "is_polar": false, "nearest_neighbours_Å": {"Y–Au": 2.98, "Y–Zn": 3.11}, "neighbours": {"Y1": "6 Au (2 at 2.98, 2 at 3.08 and 2 at 3.14 Å), 2 Zn at 3.11 Å and 6 Y (1 at 3.51, 4 at 3.60 and 1 at 3.64 Å)", "Y2": "7 Au at 3.06 to 3.25 Å, 1 Zn at 3.12 Å and 6 Y at 3.56 to 3.60 Å", "Au1": "8 Y (4 at 3.08 and 4 at 3.13 Å)", "Au2": "8 Y (2 at 3.06, 4 at 3.10 and 2 at 3.14 Å) and 6 Au (2 at 3.51, 2 at 3.58 and 2 at 3.63 Å)", "Au3": "8 Y (2 at 2.98, 4 at 3.10 and 2 at 3.25 Å), 2 Zn at 3.45 Å and 2 Au at 3.58 Å", "Zn": "8 Y (4 at 3.11 and 4 at 3.12 Å) and 4 Au at 3.45 Å"}, "lowest_mixture_of_other_formulas": [{"formula": "YAu", "space_group": "Cmcm", "share_of_atoms": 0.75, "formation_energy_eV_per_atom": -0.957, "structure_is_from": "the Materials Project"}, {"formula": "Y2Au", "space_group": "Pnma", "share_of_atoms": 0.125, "formation_energy_eV_per_atom": -0.709, "structure_is_from": "the Materials Project"}, {"formula": "YZn2", "space_group": "Imma", "share_of_atoms": 0.125, "formation_energy_eV_per_atom": -0.453, "structure_is_by_analogy": true}], "energy_above_that_mixture_meV_per_atom": 30}, "notes_on_the_results": {"notes": ["No lower state came from starting with parallel or opposed spins."]}, "run_times": {"relaxation_and_ground_state": ["The learned potential PET-MAD, first guess at the structure, which DFT may not use (12 atoms): 16 s on 4 vCPUs (AMD EPYC).", "Our DFT code, r²SCAN single point, 9 runs (12 atoms): from 11 s (144 k-points, light settings) to 38 s (144 k-points, spin-polarised, light settings) on 4 vCPUs (AMD EPYC), summing to 3.6 min.", "Our DFT code, r²SCAN single point, 4 runs: from 8 s (12 atoms, 320 k-points) to 13 s (12 atoms, 144 k-points, spin-polarised, light settings) on 16 vCPUs (AMD EPYC), summing to 47 s.", "Our DFT code, r²SCAN relaxation (12 atoms, 144 k-points, 5 steps): 11 s on 16 vCPUs (AMD EPYC).", "Our DFT code, r²SCAN single point with band energies (12 atoms, 160 k-points, bands at 152 k-points): 16 s on 16 vCPUs (AMD EPYC).", "Our DFT code, r²SCAN single point with density of states (12 atoms, 72 k-points, 576-point k-mesh for the density of states): 15 s on 16 vCPUs (AMD EPYC).", "Our DFT code, r²SCAN+SOC single point with density of states (12 atoms, 72 k-points, 576-point k-mesh for the density of states): 28 s on 16 vCPUs (AMD EPYC).", "Together these used 47 vCPU-minutes."]}}